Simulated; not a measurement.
{"material": "amorphous SiO₂/largely crystalline HfO₂ with an oxide layer of 50% Nb and 50% Sn", "family": "dipole layers between amorphous silica and largely crystalline hafnia", "design": {"dopant": "Sn", "codopant": "Nb", "share": 50}, "added_cations_1e14_per_cm2": {"Nb": 3.63, "Sn": 3.63}, "method": "Learned potentials made this structure. NEP89 quenched the two films, and PET-MAD relaxed them, and then, with every mass set to 25 u, melted the middle of the stack at 5000 K, held it at 3200 K for 4.5 ps, cooled it to 1400 K in 9 ps and then to 100 K, and relaxed it. r²SCAN at 500 eV (PAW, Γ point, dipole correction) then relaxed it for up to 12 steps, towards 0.12 eV/Å. Atoms tagged 0 stayed where the potentials put them, and those tagged 2 moved as one body. The undoped stacks' and crystalline oxides' values were calculated beforehand in the DFT code, with the same PAW files. A threshold shift is the vacuum step of a blank, which is the same stack with a layer of HfO₂, less this stack's.", "check_against_measurements": "This method missed its check: for six elements, differences between mean shifts were 0.32 V off, where 0.25 was allowed and predicting no change gives 0.44. That supports a large change's direction, and not its size. The other quantities are unchecked. No measured shift was compared for Nb. No measured shift was compared for Sn.", "limits": "There is no silicon channel, gate metal or fixed charge, and the layer was put at the interface by hand. The potentials have no explicit long-range electrostatics. PET-MAD's energies favour large dipoles more than r²SCAN's do, so it probably exaggerates differences between layers. The slab's free faces can set its gap. The melt's height is fixed by an assumed volume for each oxide, which the added thickness mostly repeats.", "note": "This is one small glass. Its step scatters from glass to glass by 0.6 to 1.2 V, depending on the layer, so only the mean of many is a prediction. A state's shares are as the DFT code divides it among the atoms, and another division would give other shares.", "zero_of_the_shifts": "The blank only adds HfO₂ to HfO₂, which should shift nothing, yet its vacuum step lies 0.26 ± 0.05 V from that of the stack with no layer, for an unknown cause. So the zero of these shifts is unsure by about that much, and those from the blank were mostly more negative than the measured ones. This layer's mean shift is negative from the blank and positive from the stack with no layer, so the calculation doesn't show which way it moves a threshold.", "threshold_shift_of_all_cells_V": {"mean": -0.095, "standard_error": 0.073, "cells": 119, "mean_from_the_stack_with_no_layer": 0.182}, "r2SCAN": {"vacuum_step_hafnia_less_silica_eV": -2.137, "slab_gap_eV": 3.163, "highest_filled_state_shares": {"Si": 0.0, "O": 0.96, "Hf": 0.02, "Sn": 0.01, "Nb": 0.0}, "lowest_empty_state_shares": {"Si": 0.0, "O": 0.34, "Hf": 0.06, "Sn": 0.03, "Nb": 0.56}, "threshold_shift_V": 0.597, "largest_force_left_eV_per_angstrom": 0.221, "dopants": {"Nb": {"effective_coordination_number": 5.17, "oxygen_bond_angstrom": 1.958, "share_of_its_oxygens_on_Si": 0.1, "share_of_its_oxygens_on_Hf": 0.8}, "Sn": {"effective_coordination_number": 5.35, "oxygen_bond_angstrom": 2.049, "share_of_its_oxygens_on_Si": 0.29, "share_of_its_oxygens_on_Hf": 0.59}}, "Si_O_Si_bridges": 44, "oxygens_on_one_Si": 8, "O_O_bonds": 0}, "structure_from_the_learned_potentials": {"cell_angstrom": [10.5, 10.5, 30.0], "elements": "Si O Si O O O O Si Si Si O Si Si O O O O O Si O O O Si Si O O Si O O Si Si O Si O O O O O Si O O Si O O O O O Si Si O O O O Si Si O O O O O O Si Si O O O O Si O Si O O O Hf Hf O Hf Hf O Hf Hf O O O O O O O O O Hf Hf Hf O O O O O O O Hf Hf Hf Hf O O O O Hf O O O Hf O O Hf O O O O O Hf O O O O O Hf O O O O Hf O Hf Hf Hf Hf O O O O O Hf O O Sn O O O Sn O Nb Sn Sn O O O Nb O Nb Nb O O O O O O O O", "tags": "11111001000011011001110101010110000100111000010100101100000111001011101122211121121121111122211112121112121211111212221211212212111211111211122111111111111111111111111111", "positions_angstrom": [[6.617, 6.874, 9.915], [8.015, 7.721, 13.412], [2.346, 4.906, 11.696], [3.423, 1.108, 12.276], [7.254, 0.502, 9.958], [4.228, 0.771, 6.139], [3.615, 0.023, 8.494], [0.17, 5.186, 9.811], [8.544, 1.323, 6.255], [1.654, 8.799, 6.759], [7.317, 7.693, 6.236], [6.32, 3.353, 6.291], [8.236, 4.943, 11.716], [6.91, 2.99, 10.215], [10.498, 6.438, 8.68], [7.021, 5.771, 11.04], [9.257, 4.65, 10.441], [3.289, 8.769, 6.59], [4.272, 9.977, 7.109], [7.075, 8.2, 10.772], [4.411, 9.882, 16.567], [9.235, 5.611, 12.84], [1.027, 1.058, 5.97], [5.609, 3.067, 9.259], [3.034, 5.487, 8.156], [4.344, 2.331, 9.985], [7.544, 6.204, 6.879], [8.406, 9.877, 12.224], [8.376, 9.32, 8.119], [3.058, 1.947, 10.951], [7.394, 1.7, 11.066], [3.107, 3.1, 7.265], [0.102, 6.146, 7.1], [7.594, 2.522, 5.706], [7.888, 10.376, 5.839], [8.964, 1.759, 11.527], [9.104, 5.886, 6.572], [1.35, 9.315, 8.301], [6.267, 2.886, 13.266], [9.807, 10.413, 9.979], [1.034, 5.657, 11.092], [2.081, 4.222, 7.8], [1.308, 1.248, 7.576], [0.946, 4.78, 6.793], [2.177, 1.953, 5.192], [0.532, 0.01, 12.254], [8.712, 1.345, 7.899], [7.276, 8.716, 12.338], [7.343, 9.203, 6.839], [6.665, 4.953, 6.298], [0.103, 0.586, 17.709], [1.139, 9.95, 5.712], [6.429, 1.54, 12.348], [4.139, 5.708, 9.353], [8.544, 0.18, 9.023], [5.803, 9.532, 7.231], [6.145, 2.661, 7.77], [0.892, 7.412, 6.451], [7.179, 6.339, 8.458], [1.722, 5.614, 15.931], [1.1, 3.991, 9.114], [9.622, 0.248, 11.573], [2.012, 0.276, 8.687], [4.918, 3.121, 5.454], [2.314, 3.286, 11.545], [10.025, 1.533, 5.61], [1.981, 1.078, 10.08], [9.354, 6.918, 13.786], [5.246, 4.599, 9.047], [3.613, 2.255, 5.965], [5.024, 7.065, 9.526], [7.618, 5.195, 17.652], [2.085, 9.62, 22.959], [9.091, 7.948, 24.089], [0.352, 5.512, 22.481], [10.22, 5.32, 17.87], [9.053, 2.556, 21.891], [4.387, 9.368, 14.378], [9.1, 4.522, 22.986], [7.391, 4.074, 19.313], [5.306, 7.745, 20.203], [7.342, 6.703, 24.217], [0.932, 3.005, 17.512], [7.334, 1.267, 21.733], [5.589, 1.556, 23.663], [1.754, 7.159, 18.246], [6.939, 0.384, 17.199], [3.688, 6.179, 20.544], [8.806, 10.134, 19.431], [0.463, 6.04, 20.447], [3.832, 0.221, 23.496], [7.333, 0.22, 23.508], [5.588, 7.957, 24.083], [4.321, 4.94, 17.392], [3.774, 3.648, 21.383], [5.86, 9.031, 13.071], [2.511, 5.285, 13.248], [3.844, 9.143, 24.799], [7.301, 8.117, 20.172], [9.092, 1.552, 23.679], [0.351, 0.112, 19.534], [3.061, 8.468, 17.176], [3.699, 0.244, 19.754], [3.852, 5.515, 22.479], [1.986, 1.45, 20.081], [2.09, 1.556, 23.661], [6.526, 5.39, 15.472], [2.08, 7.049, 22.282], [2.542, 3.953, 16.691], [4.008, 1.121, 21.63], [0.066, 1.026, 21.607], [8.24, 5.629, 20.427], [2.11, 2.551, 21.86], [5.602, 4.529, 22.976], [2.354, 4.244, 18.918], [0.331, 0.218, 23.506], [5.582, 7.048, 22.277], [3.841, 6.701, 24.22], [4.049, 2.7, 16.002], [0.337, 9.138, 24.808], [1.375, 8.224, 15.899], [5.93, 6.333, 17.164], [7.331, 9.141, 24.808], [5.625, 9.831, 19.494], [2.101, 4.526, 22.978], [0.342, 6.697, 24.226], [7.347, 3.674, 21.501], [7.356, 5.513, 22.479], [0.427, 3.586, 21.348], [1.724, 2.755, 15.069], [9.25, 3.214, 15.886], [5.59, 9.621, 22.947], [0.359, 4.062, 19.2], [5.634, 3.133, 19.831], [4.252, 4.55, 19.379], [9.17, 7.433, 20.192], [5.651, 2.626, 21.92], [2.088, 7.952, 24.088], [4.446, 7.589, 18.314], [10.197, 0.255, 14.913], [3.653, 8.827, 20.756], [9.094, 7.045, 22.281], [9.085, 9.616, 22.962], [2.019, 7.656, 20.205], [2.24, 9.63, 18.825], [6.634, 2.896, 17.429], [0.153, 1.755, 16.08], [4.295, 1.348, 18.215], [3.566, 5.471, 10.825], [5.071, 0.776, 14.704], [3.388, 2.012, 14.07], [4.732, 3.36, 13.323], [5.284, 1.264, 16.599], [2.238, 6.833, 14.392], [1.033, 9.661, 13.944], [9.111, 2.991, 19.625], [9.57, 7.833, 18.177], [6.761, 2.62, 14.81], [7.267, 9.593, 18.511], [3.999, 7.548, 15.507], [7.509, 3.856, 16.058], [0.105, 6.891, 16.976], [2.646, 0.144, 14.671], [9.49, 6.638, 15.412], [0.35, 8.727, 20.492], [2.747, 8.506, 13.398], [5.896, 5.796, 19.352], [6.947, 8.079, 17.435], [7.429, 3.876, 12.656], [0.297, 7.689, 13.526]]}, "structure_after_r2SCAN": {"cell_angstrom": [10.5, 10.5, 30.0], "elements": "Si O Si O O O O Si Si Si O Si Si O O O O O Si O O O Si Si O O Si O O Si Si O Si O O O O O Si O O Si O O O O O Si Si O O O O Si Si O O O O O O Si Si O O O O Si O Si O O O Hf Hf O Hf Hf O Hf Hf O O O O O O O O O Hf Hf Hf O O O O O O O Hf Hf Hf Hf O O O O Hf O O O Hf O O Hf O O O O O Hf O O O O O Hf O O O O Hf O Hf Hf Hf Hf O O O O O Hf O O Sn O O O Sn O Nb Sn Sn O O O Nb O Nb Nb O O O O O O O O", "tags": "11111001000011011001110101010110000100111000010100101100000111001011101122211121121121111122211112121112121211111212221211212212111211111211122111111111111111111111111111", "positions_angstrom": [[6.635, 6.895, 9.895], [8.057, 7.827, 13.325], [2.387, 4.885, 11.664], [3.538, 1.069, 12.212], [7.258, 0.533, 9.944], [4.228, 0.771, 6.139], [3.615, 0.023, 8.494], [0.177, 5.187, 9.803], [8.544, 1.323, 6.255], [1.654, 8.799, 6.759], [7.317, 7.693, 6.236], [6.32, 3.353, 6.291], [8.249, 4.994, 11.706], [6.903, 3.061, 10.202], [10.498, 6.438, 8.68], [7.017, 5.812, 11.054], [9.258, 4.678, 10.437], [3.289, 8.769, 6.59], [4.272, 9.977, 7.109], [7.185, 8.237, 10.668], [4.641, 10.015, 16.24], [9.258, 5.687, 12.807], [1.027, 1.058, 5.97], [5.609, 3.11, 9.23], [3.034, 5.487, 8.156], [4.345, 2.367, 9.94], [7.544, 6.204, 6.879], [8.483, 9.965, 12.169], [8.376, 9.32, 8.119], [3.102, 1.925, 10.914], [7.427, 1.762, 10.999], [3.107, 3.1, 7.265], [0.102, 6.146, 7.1], [7.594, 2.522, 5.706], [7.888, 10.376, 5.839], [8.996, 1.858, 11.436], [9.104, 5.886, 6.572], [1.35, 9.315, 8.301], [6.286, 2.918, 13.198], [9.837, 10.449, 9.948], [1.054, 5.622, 11.096], [2.081, 4.222, 7.8], [1.308, 1.248, 7.576], [0.946, 4.78, 6.793], [2.177, 1.953, 5.192], [0.576, 0.218, 12.227], [8.712, 1.345, 7.899], [7.357, 8.8, 12.21], [7.343, 9.203, 6.839], [6.665, 4.953, 6.298], [0.681, 0.98, 17.46], [1.139, 9.95, 5.712], [6.505, 1.586, 12.299], [4.157, 5.734, 9.318], [8.544, 0.18, 9.023], [5.803, 9.532, 7.231], [6.145, 2.661, 7.77], [0.892, 7.412, 6.451], [7.179, 6.339, 8.458], [1.778, 5.9, 15.724], [1.111, 3.989, 9.124], [9.673, 0.362, 11.518], [2.012, 0.276, 8.687], [4.918, 3.121, 5.454], [2.378, 3.252, 11.608], [10.025, 1.533, 5.61], [1.988, 1.1, 10.067], [9.403, 7.035, 13.674], [5.265, 4.637, 8.996], [3.613, 2.255, 5.965], [5.034, 7.092, 9.537], [7.874, 5.303, 17.268], [2.466, 9.719, 22.621], [9.472, 8.047, 23.751], [0.732, 5.611, 22.143], [10.218, 5.938, 18.06], [9.407, 2.662, 21.559], [4.4, 9.582, 14.034], [9.481, 4.621, 22.649], [7.666, 4.156, 18.952], [5.728, 7.879, 19.825], [7.722, 6.802, 23.879], [0.837, 3.588, 17.102], [7.705, 1.362, 21.41], [5.97, 1.655, 23.326], [1.948, 7.356, 17.956], [7.185, 0.446, 16.854], [4.019, 6.259, 20.194], [9.143, 10.585, 19.04], [0.902, 6.148, 20.196], [4.213, 0.32, 23.158], [7.714, 0.319, 23.17], [5.969, 8.056, 23.745], [4.477, 5.146, 17.066], [4.134, 3.749, 21.064], [5.918, 9.136, 12.859], [2.604, 5.356, 13.189], [4.224, 9.242, 24.461], [7.772, 8.256, 19.789], [9.472, 1.651, 23.342], [0.717, 0.27, 19.236], [3.309, 8.644, 16.869], [4.117, 0.33, 19.455], [4.232, 5.614, 22.142], [2.398, 1.53, 19.798], [2.471, 1.655, 23.324], [6.677, 5.557, 15.114], [2.461, 7.148, 21.945], [2.669, 4.204, 16.402], [4.414, 1.22, 21.307], [0.441, 1.135, 21.274], [8.495, 5.729, 20.143], [2.477, 2.651, 21.52], [5.982, 4.628, 22.638], [2.603, 4.252, 18.597], [0.711, 0.317, 23.168], [5.963, 7.147, 21.939], [4.222, 6.8, 23.882], [4.084, 2.777, 15.861], [0.718, 9.237, 24.47], [1.438, 8.514, 15.692], [6.158, 6.492, 16.841], [7.712, 9.24, 24.47], [6.044, 9.896, 19.145], [2.481, 4.625, 22.64], [0.722, 6.796, 23.888], [7.707, 3.752, 21.177], [7.737, 5.612, 22.141], [0.786, 3.69, 21.006], [1.801, 3.006, 14.81], [9.371, 3.394, 15.33], [5.971, 9.72, 22.609], [0.585, 4.345, 18.944], [5.948, 3.258, 19.525], [4.521, 4.637, 19.023], [9.578, 7.4, 19.747], [6.018, 2.733, 21.6], [2.468, 8.051, 23.75], [4.676, 7.744, 18.007], [10.187, 0.43, 14.855], [4.077, 8.924, 20.462], [9.475, 7.144, 21.943], [9.466, 9.715, 22.624], [2.406, 7.817, 19.902], [2.603, 9.745, 18.57], [6.936, 3.054, 17.164], [0.288, 2.03, 15.819], [4.721, 1.452, 17.963], [3.589, 5.438, 10.779], [5.112, 0.94, 14.408], [3.422, 2.141, 13.928], [4.777, 3.452, 13.16], [5.568, 1.409, 16.279], [2.28, 7.027, 14.115], [1.036, 9.831, 13.901], [9.435, 3.177, 19.304], [9.73, 8.4, 17.801], [6.701, 2.648, 14.782], [7.742, 9.715, 18.157], [4.032, 7.727, 15.144], [7.694, 4.07, 15.711], [0.255, 7.244, 16.759], [2.643, 0.323, 14.598], [9.578, 6.805, 15.305], [0.662, 8.818, 20.124], [2.71, 8.719, 13.144], [6.187, 5.899, 18.966], [7.183, 8.163, 17.123], [7.49, 3.928, 12.7], [0.328, 7.812, 13.374]]}, "run_times": ["melt and quench of 2 cells with the learned potential PET-MAD, 64 runs (170 atoms): 2,131 to 8,545 s each on 4 vCPUs (AMD EPYC, Intel Xeon).", "r²SCAN relaxation, 128 runs (170 atoms): 104 to 881 s each on 16 vCPUs (AMD EPYC, Intel Xeon).", "HSE06 single point, 3 runs (170 atoms): 659 to 1,040 s each on 16 vCPUs (AMD EPYC, Intel Xeon)."]}